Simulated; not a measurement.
{"step": "AlH3(N(CH3)3)* → AlH3* + N(CH3)3*", "covered_by": "PF3*, 3 in the cell, or 3.2 a nm²", "face": "NiAl(110)", "about": "Part of a network of reactions for the thermal atomic layer deposition of NiAl on itself. The slab was cut from the crystal at rev-vdW-DF2's lattice (a = 2.881 Å), and is 6.2 Å thick, with its lowest 50% of atoms held and Al and Ni outermost. In rev-vdW-DF2 it had the lowest surface energy of 8 endings of 5 low-index faces that aren't polar, each in its smallest cell, at chemical potentials midway between those of the film's equilibria with its two neighbouring solids. In rev-vdW-DF2's tests of this slab with Cl, CO and an adatom, a finer k-mesh than the energies' moved an energy of adsorption by up to 0.02 eV (1.2%), a wider cell (where the site was the same) by 0.01 eV (1.1%), and more held layers by 0.04 eV (2.9%), where the percentages are of those energies' mean size.", "method": "Plane-wave PAW DFT in our DFT code. rev-vdW-DF2 made the structures and vibrations, from starts that learned potentials proposed, and r²SCAN+rVV10, optB88-vdW and RPBE are single points on those structures. optB88-vdW is close kin to rev-vdW-DF2, so their agreement shows little. RPBE has no dispersion, so it binds large fragments too weakly, to the slab and to each other. A star marks what is adsorbed. Energies are electronic, with no zero-point energy unless they say so. PET-MAD ran with D3 dispersion. The slab is Al32Ni32, with its lowest 32 atoms held, in a cell of 0.94 nm² by 25 Å, with a dipole correction. Its k-mesh is 2×2 shifted for structures and 3×3 for energies, which are extrapolated from a Gaussian smearing of 0.2 eV. Each energy had a search for lower electronic states. rev-vdW-DF2's also tested for a magnet, and the other methods have spin only where it found one. In a bond or a structure the slab's atoms are marked (s) and the layer's (l), and z is from the slab's highest atom under the layer alone. Atoms count as bonded within 1.22 times the sum of their covalent radii plus 0.1 Å, and hollows of different stacking aren't told apart. Wavenumbers are with the slab held still, so by the reduced mass the stretch of a bond to one of its atoms is too low, by up to about half where that atom is much the lighter. The layer is held still too, so the stretch of a heavy atom's bond to one of its light atoms can be several times too low. The layer's copies are spectators, and whatever the equation names is added to them. Every structure has that same count, which stay whole on the slab but are arranged anew, and its energy is taken against the layer alone, as its own search arranged it, which needn't be the lowest way. What is added can squeeze the spectators into the rest of a small cell, which can cost more than on a wide face at this coverage. Only a metal atom that is added, bare or in a complex, may bond to spectators, and not if one of its ligands is their like. Any other bond to one counts as another species, and so as another step. Whether such a layer would form, or last at a process's temperature, isn't tested here. Each reactant and product is at its lowest found, in a cell of its own with the whole layer. But AlH3(N(CH3)3)* was sought by landing the free molecule, so a lower form may lie behind a barrier. A path may pass through such a form, and the values still count from the given one.", "the_layer_alone_in_rev-vdW-DF2": {"copies_by_their_bonds": {"P to 1 Ni": 3}}, "search": "The learned potential PET-MAD began 36 scans and 80 guesses with the bonds half made, tried tops in 112 further arrangements of the spectators, and refined the lowest. DFT tried 3 of its lowest paths, and a lower one may exist. Moves between sites, of the spectators too, are taken to be faster than the step.", "known_errors": ["Against 15 barriers of small molecules on Ru, Rh, Ir and NiAl, derived from measurements (three are those of functionals that match molecular beams, one of them RPBE), the mean absolute error was 0.41 eV (46% of the mean size) in rev-vdW-DF2, 0.50 (55%) in r²SCAN+rVV10, 0.35 (39%) in optB88-vdW and 0.16 (18%) in RPBE. On average rev-vdW-DF2 put the 7 from the gas 0.56 eV (77%) too low, the 5 splittings on the surface 0.29 eV (31%) too low and the 3 recombinations 0.28 eV (22%) too high. In rev-vdW-DF2, 29 differences between them of over 0.2 eV (0.87 on average) were 58% off, and 86% had the right sign. So rev-vdW-DF2 missed our pass mark (0.2 eV and 25%, with differences under 50% off and 85% right in sign). RPBE met it. Trends between faces are barely tested. No measured case had a halogen, a precursor or a large ligand, or was on Mo or a silicide.", "In all 26 whole reactions that were checked against tabulated enthalpies (of metal halides, carbonyls and RuO₄), all four methods put the way from the gaseous precursor to the film too far uphill, by a mean 1.6 to 1.9 eV a molecule (47% to 57% of the mean size). Their spread doesn't show this error, and how it's shared among the steps is unknown.", "That check is of clean faces. Among spectators only two values were checked, water's binding among O on Ru and CO's barrier to burning among O on Rh (with 0.44 of a layer, against the measured 0.5), and the mean absolute error was 0.18 eV (20% of the mean size) in rev-vdW-DF2, 0.33 (37%) in r²SCAN+rVV10, 0.18 (21%) in optB88-vdW and 0.27 (30%) in RPBE. These are too few for a pass.", "A lower arrangement may exist. A fragment that is no step's reactant has seldom had such a start.", "It found one for 1 of the 2 that had none.", "In 14 random cases with no spin in the narrower cells, VASP's r²SCAN+rVV10 gave the saddles' heights over their two ends within 0.008 eV of this program's on average (1.0% of their mean size), and 0.04 eV at worst."], "outcome": "In DFT a rough band between a minimum of the reactants and one of the products showed no saddle above both, so the top is the highest minimum on it.", "top_above_the_reactants_eV": {"covered": {"rev-vdW-DF2": 1.0, "r²SCAN+rVV10": 1.11, "optB88-vdW": 1.03, "RPBE": 0.48, "range": "0.63 eV, 70% of their mean size (0.11 eV without RPBE)"}}, "top_above_the_free_molecule_eV": {"covered": {"rev-vdW-DF2": -1.07, "r²SCAN+rVV10": -1.35, "optB88-vdW": -1.02, "RPBE": -0.21, "range": "1.14 eV, 125% of their mean size (0.33 eV without RPBE)", "signs": "agree"}}, "entrance": "PET-MAD pressed the molecule through the layer onto the slab and lifted it off in several ways, and DFT relaxed only the highest point of the lowest one or two, with the height of its centre held and springs that keep its bonds from stretching far, which can raise it. A point whose layer then moved by over 0.8 Å is passed over, so the easiest way in may be lower. It lay 3.7 Å from the slab, and at -0.47 eV against the free molecule in rev-vdW-DF2. So no clear barrier over the gas was seen, but the potential may hide one further in. The layer moved by up to 0.7 Å in that relaxation, so a point further in may lie higher.", "rates": {"about": "By transition-state theory, at kT/h over the highest in free energy of the top and the two sides, with no tunnelling, diffusion or count of equivalent paths. Where two fragments meet, a constant is per site, and is to be multiplied by both coverages. The adsorbate's atoms vibrate harmonically on a rigid slab, with imaginary modes and those under 50 cm⁻¹ raised to that, which understates the entropy of what is loosely bound. They leave out the layer's own vibrations and the entropy of its arrangements. The products apart have no energy here, so no rise to them is counted.", "°C": [200, 300, 400], "forward": {"rev-vdW-DF2_zero_point_change_to_the_top_eV": -0.14, "rev-vdW-DF2_prefactor_over_the_top_at_300_°C_per_s": "1.5e+15", "log10_rate_constant_per_s": {"rev-vdW-DF2": [5.7, 7.5, 8.8], "r²SCAN+rVV10": [4.6, 6.6, 8.0], "optB88-vdW": [5.4, 7.3, 8.6], "RPBE": [11.2, 12.1, 12.7], "range": [6.6, 5.5, 4.7], "range_without_RPBE": [1.1, 0.9, 0.8]}}, "from_the_gas": {"about": "Of an ideal gas that is trapped at every collision, and then either leaves or takes this step, on 15 sites a nm². It assumes a free way to where the path begins, which may be a ready hole in the layer, so the real chance may be orders of magnitude lower.", "collisions_per_site_and_s_at_10_Pa": [8600.0, 7800.0, 7200.0], "log10_chance_per_collision_if_the_way_in_is_free": {"rev-vdW-DF2": [0.0, 0.0, 0.0], "r²SCAN+rVV10": [0.0, 0.0, 0.0], "optB88-vdW": [0.0, 0.0, 0.0], "RPBE": [-0.5, -0.7, -0.8], "range": [0.5, 0.7, 0.8], "range_without_RPBE": [0.0, 0.0, 0.0]}}}, "in_rev-vdW-DF2": {"apart": {"AlH3(N(CH3)3)*": "Al to 2 Al and 2 Ni; H to 1 Al; H to 1 Ni (×2)"}, "along_the_path": {"before": {"eV_against_the_top_on_the_structures_mesh": -1.03, "parting_Al1–N6_Å": 2.01, "bonded": "Al to 2 Al and 2 Ni; H to 1 Al; H to 1 Ni (×2)"}, "top": {"eV_against_the_top_on_the_structures_mesh": 0.0, "parting_Al1–N6_Å": 3.79, "bonded": "Al to 2 Al and 2 Ni; H to 1 Ni (×2)"}, "after": {"eV_against_the_top_on_the_structures_mesh": 0.0, "parting_Al1–N6_Å": 3.79, "bonded": "Al to 2 Al and 2 Ni; H to 1 Ni (×2)"}}, "at_the_top": {"bonds_to_the_slab_Å": {"Al1–Ni(s)": [2.39, 2.41], "Al1–Al(s)": [2.7, 3.11], "H16–Ni(s)": [1.56], "H17–Ni(s)": [1.56]}, "own_bonds_Å": {"C2–N6": 1.45, "N6–C7": 1.46, "N6–C11": 1.45, "Al1–H15": 1.57, "Al1–H16": 1.89, "Al1–H17": 1.84}, "bader_charge_e": 0.27, "bader_charges_e": {"Al1": 1.81, "C2": 0.34, "N6": -0.95, "C7": 0.34, "C11": 0.34}, "work_function_eV": {"the_layer_alone": 5.2, "with_it": 4.82}, "wavenumbers_cm-1": "30 42 51 65 81 103 138 184 249 260 270 275 310 321 345 371 418 421 502 785 821 919 1030 1031 1037 1081 1082 1149 1259 1264 1389 1391 1426 1427 1429 1433 1447 1457 1458 1561 1578 1944 2805 2812 2824 2971 2977 2979 3027 3030 3031", "to_the_nearest_spectators_Å": ["H9–F(l) 2.53", "Al1–F(l) 3.50", "Al1–F(l) 3.63"], "structure_Å": "Al1 0.00 0.00 1.81; C2 -1.62 -3.11 4.57; H3 -1.09 -3.92 4.05; H4 -2.39 -2.71 3.91; H5 -2.12 -3.54 5.47; N6 -0.67 -2.06 4.92; C7 0.43 -2.57 5.72; H8 0.09 -2.94 6.72; H9 0.92 -3.40 5.20; H10 1.17 -1.77 5.89; C11 -1.33 -0.95 5.59; H12 -0.61 -0.14 5.78; H13 -2.14 -0.56 4.96; H14 -1.77 -1.26 6.57; H15 -0.13 0.38 3.33; H16 1.72 0.59 1.31; H17 -0.44 -1.75 1.47; Al(s) -1.48 1.06 -0.18; Al(s) 1.92 -1.39 -0.20; Ni(s) 1.10 0.95 -0.08; Ni(s) -0.63 -1.41 -0.04; F(l) 1.06 -3.75 2.70; F(l) -3.34 -0.47 2.74; F(l) 2.15 2.64 3.05"}}, "notes": ["The clean face's top is no saddle."], "run_times": ["a search for a fragment's layers with the learned potential PET-MAD (96 atoms): 1,125 s on 16 vCPUs (AMD EPYC).", "anneals by molecular dynamics, and relaxations with a learned potential, and not DFT (76 atoms): 105 s on one shared H100.", "relaxations with a learned potential, and not DFT (76 atoms): 1 s on one shared H100.", "rev-vdW-DF2 relaxation of a slab in our DFT code, 5 runs (76 atoms): 41 to 87 s each on 16 vCPUs (AMD EPYC, Intel Xeon).", "rev-vdW-DF2 single point on a slab in our DFT code, with a search for lower electronic states, 4 runs (76 to 93 atoms): 14 to 255 s each on 16 vCPUs (AMD EPYC, Intel Xeon).", "a search for a fragment's poses with the learned potential PET-MAD (81 atoms): 918 s on 16 vCPUs (AMD EPYC).", "a search for a step's saddles with the learned potential PET-MAD, 2 runs (81 to 93 atoms): 2,309 to 7,143 s each on 16 vCPUs (AMD EPYC, Intel Xeon).", "a search for a fragment's poses among spectators with the learned potential PET-MAD (93 atoms): 1,016 s on 16 vCPUs (AMD EPYC).", "rev-vdW-DF2 search for a saddle and its ends in our DFT code, with the learned potential PET-MAD choosing the steps (93 atoms): 1,219 s on 16 vCPUs (AMD EPYC).", "r²SCAN+rVV10 single point on a slab in our DFT code, with a search for lower electronic states, 2 runs (76 to 93 atoms): 133 to 190 s each on 16 vCPUs (AMD EPYC, Intel Xeon).", "optB88-vdW single point on a slab in our DFT code, with a search for lower electronic states, 2 runs (76 to 93 atoms): 42 to 58 s each on 16 vCPUs (AMD EPYC, Intel Xeon).", "RPBE single point on a slab in our DFT code, with a search for lower electronic states, 2 runs (76 to 93 atoms): 26 to 35 s each on 16 vCPUs (AMD EPYC).", "rev-vdW-DF2 force constants of an adsorbate by finite differences in our DFT code, 3 runs (93 atoms): 433 to 1,291 s each on 16 vCPUs (AMD EPYC, Intel Xeon)."]}